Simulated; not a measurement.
{"formula": "MgZn2BeO4", "space_group": "I-42m", "property": "orbital make-up of the electronic states", "method": {"name": "r²SCAN, with Löwdin's projections of the states", "program": "our DFT code", "known_error": "In our tests on 61 crystals, our DFT code and VASP agreed within 0.05 eV on a centre and 1 point on a share nine times in ten, but another choice of orbitals often changes a share by 10 to 60% of itself, and typically moves a centre by 0.1 eV, or by 0.3 for an early metal's d and 0.7 for a metal's p."}, "notes": ["Our DFT code projects the states on free atoms' orbitals, made orthogonal by Löwdin's method, and our own script averages over energy, so counts and shares are approximate.", "A shell's centre is the mean energy of the middle 80% of its filled states, over all its element's atoms, and its marks are the means around their 10% and 90% points. Its count includes its share of the bonds, so a formally empty shell has one too.", "What a shell has below the lowest energy that is counted, as in the 2s bands of N, O and F, is left out, so its count can be short.", "In our tests against measurement (in arXiv:1505.05245 and arXiv:2007.11150), r²SCAN put the d states of Zn and Cd 1.6 to 3.2 eV too high.", "Energies are from the valence-band top, and states are counted down to −12 eV, or −17 for Zn 3d. A shell may have gaps between its marks, so its centre is a mean and needn't be a level. Weight in a distant band can pull a mark far out, and the centre too.", "The shares of the highest filled and the lowest empty state are means over any states that are degenerate with them. Those within 0.3 eV can differ, since a flatter band nearby can outweigh that state.", "The remaining notes are on the crystal's structure and ground state.", "The gap in r²SCAN is typically 20 to 30% too narrow, by our tests."], "caution": "Some of these results are doubtful; see the notes after them.", "structure": {"cell": {"a": 4.387, "c": 8.591}, "sites": [["Mg", "2a", 0, 0, 0], ["Zn", "4d", 0, 0.5, 0.25], ["Be", "2b", 0, 0, 0.5], ["O", "8i", 0.2212, 0.2212, 0.3888]], "relaxed_in": "r²SCAN", "starting_structure": "a calculated one from the Alexandria database"}, "values": {"filled_shells": {"Zn 3d": {"electrons_per_atom": 9.9, "centre_eV": -4.4, "lower_mark_eV": -5.4, "upper_mark_eV": -1.9}, "O 2p": {"electrons_per_atom": 5.3, "centre_eV": -2.62, "lower_mark_eV": -5.3, "upper_mark_eV": -0.6}}, "shares_within_0.3_eV_of_the_valence_band_top_percent": {"O 2p": 79, "Zn 3d": 18, "the rest": 2}, "shares_within_0.3_eV_of_the_conduction_band_bottom_percent": {"O 2p": 9, "the rest": 91}, "shares_of_the_highest_filled_state_percent": {"O 2p": 80, "Zn 3d": 18, "the rest": 1}, "shares_of_the_lowest_empty_state_percent": {"O 2p": 5, "the rest": 95}}, "ground_state": {"method": "r²SCAN", "program": "our DFT code", "energy_above_hull_meV_per_atom": 76, "magnetic_order": "none"}, "notes_on_the_results": {"notes": ["The rest of the states lies in shells that aren't named, such as most elements' outer s, or in no orbital, as between the atoms. At the conduction-band bottom it is so large that the named shells are a poor description. Most metals' empty p shells aren't projected on, so their neighbours' counts and shares take in part of that weight."]}, "run_times": {"this_property": ["Our DFT code, r²SCAN single point with density of states (8 atoms, 7×7×7 k-mesh, 14×14×14 k-mesh for the density of states): 10 s on 16 vCPUs (AMD EPYC)."]}}